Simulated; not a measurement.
{"formula": "MgPdSb", "space_group": "F-43m", "property": "Raman spectrum", "method": {"name": "harmonic modes at Γ, from force constants by perturbation theory in r²SCAN", "program": "The DFT code, with our own scripts for the modes and their symmetries", "known_error": "In our tests on 8 metals, half of 23 measured Raman lines were met within 2.1%, but three were 13 to 15% off."}, "notes": ["Only a few kinds of bond are examined in naming a mode's motion, so it may also stretch others.", "The lines' areas aren't calculated.", "The k-points can move a metal's low modes far: in our tests a denser mesh raised one by half in one metal, and made a large imaginary one real in another.", "The values leave out spin–orbit coupling."], "caution": "Some of these results are doubtful; see the notes after them.", "values": {"lines_allowed_by_symmetry": 2, "strongest_line_cm-1": null, "strongest_line_percent_of_area": null, "strongest_line_efficiency_1e-9_per_cm_per_sr": null, "total_efficiency_1e-9_per_cm_per_sr": null, "lines": [{"frequency_cm-1": 147, "symmetry": "T2", "kinetic_energy_and_motion": "Sb 50%, Pd 49%; stretches Pd–Sb"}, {"frequency_cm-1": 221, "symmetry": "T2", "kinetic_energy_and_motion": "Mg 89%"}], "optical_modes_by_where_symmetry_allows_them": {"Raman and infrared": "2T2"}}, "structure": {"cell": {"a": 6.295}, "sites": [["Mg", "4a", 0, 0, 0], ["Pd", "4c", 0.25, 0.25, 0.25], ["Sb", "4b", 0.5, 0.5, 0.5]], "relaxed_in": "r²SCAN", "starting_structure": "a calculated one from the Materials Project"}, "ground_state": {"method": "r²SCAN", "program": "dft", "energy_above_hull_meV_per_atom": 0, "magnetic_order": "none"}, "notes_on_the_results": {"notes": ["In r²SCAN the crystal has no gap, so any laser would be in resonance.", "A separate calculation of its harmonic spectrum, by frozen waves, found no imaginary mode at its own wavevectors."]}, "run_times": {"this_property": ["r²SCAN DFPT Γ-point phonons with their ground state (3 atoms, 15×15×15 k-mesh): 1.9 min on 16 vCPUs (AMD EPYC)."]}}